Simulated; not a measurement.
{"fragment": "I", "formula": "I", "covered_by": "F*, 8 in the cell, or 5.1 a nm²", "face": "IrSi(011)", "about": "Part of a network of reactions for the thermal atomic layer deposition of IrSi on itself. The slab was cut from the crystal at rev-vdW-DF2's lattice (a = 5.556, b = 3.295, c = 6.265 Å), and is 7.4 Å thick, with its lowest 50% of atoms held and Si outermost. In rev-vdW-DF2 it had the lowest surface energy, by only 1 to 3%, of 38 endings of 9 low-index faces that aren't polar, each in its smallest cell, at chemical potentials midway between those of the film's equilibria with its two neighbouring solids. In rev-vdW-DF2's tests of this slab with Cl, CO and an adatom, a finer k-mesh than the energies' moved an energy of adsorption by up to 0.03 eV (1.6%), and more held layers by 0.07 eV (4.1%), where the percentages are of those energies' mean size.", "method": "Plane-wave PAW DFT in our DFT code. rev-vdW-DF2 made the structures and vibrations, from starts that learned potentials proposed, and r²SCAN+rVV10, optB88-vdW and RPBE are single points on those structures. optB88-vdW is close kin to rev-vdW-DF2, so their agreement shows little. RPBE has no dispersion, so it binds large fragments too weakly, to the slab and to each other. A star marks what is adsorbed. Energies are electronic, with no zero-point energy unless they say so. PET-MAD ran with D3 dispersion. The slab is Ir48Si48, with its lowest 48 atoms held, in a cell of 1.57 nm² by 22.5 Å, with a dipole correction. Its k-mesh is 2×2 shifted for structures and 2×2 shifted for energies, which are extrapolated from a Gaussian smearing of 0.2 eV. Each energy had a search for lower electronic states. rev-vdW-DF2's also tested for a magnet, and the other methods have spin only where it found one. In a bond or a structure the slab's atoms are marked (s) and the layer's (l), and z is from the slab's highest atom under the layer alone. Atoms count as bonded within 1.22 times the sum of their covalent radii plus 0.1 Å, and hollows of different stacking aren't told apart. Wavenumbers are with the slab held still, so by the reduced mass the stretch of a bond to one of its atoms is too low, by up to about half where that atom is much the lighter. The layer is held still too, so the stretch of a heavy atom's bond to one of its light atoms can be several times too low. The layer's copies are spectators, and whatever the equation names is added to them. Every structure has that same count, which stay whole on the slab but are arranged anew, and its energy is taken against the layer alone, as its own search arranged it, which needn't be the lowest way. What is added can squeeze the spectators into the rest of a small cell, which can cost more than on a wide face at this coverage. Only a metal atom that is added, bare or in a complex, may bond to spectators, and not if one of its ligands is their like. Any other bond to one counts as another species, and so as another step. Whether such a layer would form, or last at a process's temperature, isn't tested here.", "the_layer_alone_in_rev-vdW-DF2": {"copies_by_their_bonds": {"F to 1 Si": 8}}, "known_errors": ["Against 9 binding energies of H, O and small molecules on Ru, Rh and Ir, derived from measurements, the mean absolute error was 0.33 eV (29% of the mean size) in rev-vdW-DF2, 0.49 (43%) in r²SCAN+rVV10, 0.33 (29%) in optB88-vdW and 0.29 (25%) in RPBE. In rev-vdW-DF2, all of them were too strong. RPBE's error is mostly that of NH₃ and two alkanes, which it binds too weakly or not at all. In rev-vdW-DF2, 7 differences between them of over 0.2 eV (0.61 on average) were 25% off, and 100% had the right sign. So rev-vdW-DF2 missed our pass mark (0.2 eV and 25%, with differences under 50% off and 85% right in sign). Trends between faces are barely tested. No measured case had a halogen, a precursor or a large ligand, or was on Mo or a compound.", "That check is of clean faces. Among spectators only two values were checked, water's binding among O on Ru and CO's barrier to burning among O on Rh (with 0.44 of a layer, against the measured 0.5), and the mean absolute error was 0.18 eV (20% of the mean size) in rev-vdW-DF2, 0.33 (37%) in r²SCAN+rVV10, 0.18 (21%) in optB88-vdW and 0.27 (30%) in RPBE. These are too few for a pass.", "A lower arrangement may exist. A fragment that is no step's reactant has seldom had such a start.", "Of 161 random states and tops on covered faces, a search twice as long from another seed found one lower by over 0.1 eV for 29 (18%), by 1.12 eV at most, and only a higher one for 25. It found one for 1 of the 2 that had none.", "In 14 random cases with no spin in the narrower cells, VASP's r²SCAN+rVV10 gave the saddles' heights over their two ends within 0.008 eV of this program's on average (1.0% of their mean size), and 0.04 eV at worst."], "search": "The learned potential PET-MAD relaxed 64 starts, and then 32 changes to the lowest. Another learned potential relaxed the lowest again. DFT relaxed 2 of the proposed structures.", "reaction": "I(g) → I*", "its_energy_eV": {"covered": {"rev-vdW-DF2": -2.48, "r²SCAN+rVV10": -2.57, "optB88-vdW": -2.44, "RPBE": -1.68, "range": "0.89 eV, 39% of their mean size (0.13 eV without RPBE)", "signs": "agree"}, "clean": {"rev-vdW-DF2": -2.56, "r²SCAN+rVV10": -2.67, "optB88-vdW": -2.56, "RPBE": -2.14}}, "rise_from_the_clean_face_eV": {"rev-vdW-DF2": 0.08, "r²SCAN+rVV10": 0.1, "optB88-vdW": 0.12, "RPBE": 0.46, "range": "0.38 eV, 200% of their mean size (0.04 eV without RPBE)", "signs": "agree"}, "in_rev-vdW-DF2": {"bonded": "I to 2 Ir", "bonded_on_the_clean_face": "I to 1 Si", "bonds_to_the_slab_Å": {"I1–Ir(s)": [2.71, 2.75]}, "bader_charge_e": 0.07, "work_function_eV": {"the_layer_alone": 6.68, "with_it": 6.44}, "wavenumbers_cm-1": "51 102 133", "to_the_nearest_spectators_Å": ["I1–F(l) 3.13", "I1–F(l) 3.31", "I1–F(l) 3.68"], "structure_Å": "I1 0.00 0.00 1.47; Ir(s) -0.89 0.94 -0.95; Ir(s) 1.19 -1.02 -0.74; F(l) -3.12 -0.21 1.62; F(l) 3.30 0.25 1.62; F(l) -1.63 3.30 1.60"}, "run_times": ["a search for a fragment's layers with the learned potential PET-MAD (120 atoms): 2,787 s on 16 vCPUs (AMD EPYC).", "anneals by molecular dynamics, and relaxations with a learned potential, and not DFT (104 atoms): 129 s on one shared H100.", "relaxations with a learned potential, and not DFT, 2 runs (104 to 105 atoms): 1 to 2 s each on one shared H100.", "rev-vdW-DF2 relaxation of a slab in our DFT code, 3 runs (104 to 105 atoms): 97 to 224 s each on 16 vCPUs (AMD EPYC, Intel Xeon).", "rev-vdW-DF2 single point on a slab in our DFT code, with a search for lower electronic states, 3 runs (104 to 105 atoms): 74 to 526 s each on 16 vCPUs (AMD EPYC, Intel Xeon).", "a search for a fragment's poses with the learned potential PET-MAD (97 atoms): 47 s on 16 vCPUs (AMD EPYC).", "a search for a fragment's poses among spectators with the learned potential PET-MAD (105 atoms): 231 s on 16 vCPUs (AMD EPYC).", "r²SCAN+rVV10 single point on a slab in our DFT code, with a search for lower electronic states, 2 runs (104 to 105 atoms): 139 to 170 s each on 16 vCPUs (AMD EPYC).", "optB88-vdW single point on a slab in our DFT code, with a search for lower electronic states, 2 runs (104 to 105 atoms): 38 to 47 s each on 16 vCPUs (AMD EPYC).", "RPBE single point on a slab in our DFT code, with a search for lower electronic states, 2 runs (104 to 105 atoms): 30 to 49 s each on 16 vCPUs (AMD EPYC).", "rev-vdW-DF2 force constants of an adsorbate by finite differences in our DFT code (105 atoms): 256 s on 16 vCPUs (Intel Xeon)."]}